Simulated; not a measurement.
{"formula": "Ag2PbAuBr8", "space_group": "P2/m", "property": "plasma frequency and Fermi velocity", "method": {"name": "r²SCAN+rVV10", "program": "The DFT code and BoltzTraP2 26.3.1", "known_error": "In our tests on 28 metals, its plasma frequencies missed the measured ones by 13% in the median and were mostly too high, most of all in the magnets Fe and FeSn, at 1.7 and 2.6 times the measured."}, "notes": ["BoltzTraP2 interpolated the bands from 410 irreducible k-points. The sums over the Fermi surface are at 300 K, without spin–orbit coupling. The plasma frequency is Drude's, unscreened. All electrons are taken to have one mean free path λ, which isn't calculated. Correlations that make electrons heavier are left out.", "These are the figures of the magnetic order that is given, and can change much with that order.", "The remaining notes are on the crystal's structure and ground state.", "Without a U, r²SCAN+rVV10 can turn an insulating oxide or halide with moments into a metal.", "r²SCAN+rVV10 can give a metal moments that are too large, or that the real one lacks, and can choose the wrong order."], "caution": "The crystal's structure or ground state is in some doubt; see the notes after the results.", "structure": {"cell": {"a": 6.309, "b": 8.08, "c": 7.151, "beta": 89.95}, "sites": [["Ag", "2i", 0, 0.2596, 0], ["Pb", "1g", 0.5, 0, 0.5], ["Au", "1h", 0.5, 0.5, 0.5], ["Br", "2m", 0.2055, 0, 0.1622], ["Br", "2n", 0.2355, 0.5, 0.1415], ["Br", "4o", 0.2591, 0.2901, 0.6463]], "relaxed_in": "r²SCAN+rVV10", "starting_structure": "a calculated one from the Alexandria database"}, "values": {"plasma_frequency_eV": 1.2, "rms_fermi_velocity_1e5_m_per_s": 1.98, "resistivity_times_mean_free_path_1e-16_ohm_m2": 78.1, "lowest_plasma_frequency_eV": 0.75, "highest_plasma_frequency_eV": 1.53, "resistivity_times_mean_free_path_along_best_axis_1e-16_ohm_m2": 58.9, "resistivity_times_mean_free_path_along_worst_axis_1e-16_ohm_m2": 121, "spin_polarisation_of_current_percent": -60}, "ground_state": {"method": "r²SCAN+rVV10", "program": "dft", "energy_above_hull_meV_per_atom": 82, "magnetic_order": "ferromagnetic", "kind_of_order_is_decided_in_this_method": false}, "notes_on_the_results": {"notes": ["The plasma frequency is 1.53 eV at 2° from [101], 1.20 along b and 0.75 at 9° from [10−1], with a root mean square of 1.20.", "The resistivity times λ is 58.9 × 10⁻¹⁶ Ω m² at 6° from [101], 75.8 along b and 121 at 13° from [10−1], with a harmonic mean of 78.1.", "The mean plasma frequency is 0.53 eV for the majority spin and 1.08 eV for the minority spin, which add in squares. In these sums the two spins have 0.22 and 0.21 states per eV and atom, with root-mean-square velocities of 1.23 and 2.53 × 10⁵ m/s. With one relaxation time, the current's spin polarisation is 60%, in favour of the minority spin.", "The remaining notes are on the crystal's structure and ground state.", "The crystal's strongest bonds, judged by their lengths, formed layers before its relaxation, and now form a three-dimensional network.", "The magnetic order is undecided, since the lowest states are too close to rank with confidence."]}, "run_times": {"this_property": ["r²SCAN+rVV10 single point with band energies, 5 runs (12 atoms, 256 k-points, spin-polarised): from 35 s (bands at 65 k-points) to 1.7 min (bands at 320 k-points) on 16 vCPUs (Intel Xeon), summing to 5.2 min.", "BoltzTraP2, band interpolation and Boltzmann transport, 3 runs (12 atoms, 6 bands): from 3 s (65 irreducible k-points) to 3 s (410 irreducible k-points) on 4 vCPUs (AMD EPYC), summing to 9 s.", "Together these used 85 vCPU-minutes."]}}